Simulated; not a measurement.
{"formula": "LaScTe2", "space_group": "R-3m", "property": "plasma frequency and Fermi velocity", "method": {"name": "r²SCAN+rVV10", "program": "The DFT code and BoltzTraP2 26.3.1", "known_error": "In our tests on 28 metals, its plasma frequencies missed the measured ones by 13% in the median and were mostly too high, most of all in the magnets Fe and FeSn, at 1.7 and 2.6 times the measured."}, "notes": ["BoltzTraP2 interpolated the bands from 1248 irreducible k-points. The sums over the Fermi surface are at 300 K, without spin–orbit coupling. The plasma frequency is Drude's, unscreened. All electrons are taken to have one mean free path λ, which isn't calculated. Correlations that make electrons heavier are left out."], "values": {"plasma_frequency_eV": 4.5, "rms_fermi_velocity_1e5_m_per_s": 5.79, "resistivity_times_mean_free_path_1e-16_ohm_m2": 15.0, "lowest_plasma_frequency_eV": 4.41, "highest_plasma_frequency_eV": 4.68, "resistivity_times_mean_free_path_along_best_axis_1e-16_ohm_m2": 14.2, "resistivity_times_mean_free_path_along_worst_axis_1e-16_ohm_m2": 15.5}, "structure": {"cell": {"a": 4.305, "c": 21.82}, "sites": [["La", "3a", 0, 0, 0], ["Sc", "3b", 0, 0, 0.5], ["Te", "6c", 0, 0, 0.2395]], "relaxed_in": "r²SCAN+rVV10", "starting_structure": "a calculated one from the Alexandria database"}, "ground_state": {"method": "r²SCAN+rVV10", "program": "dft", "energy_above_hull_meV_per_atom": 50, "magnetic_order": "none"}, "notes_on_the_results": {"notes": ["The plasma frequency is 4.41 eV in the ab plane and 4.68 along c, with a root mean square of 4.50. On their own k-mesh, these sums have 0.68 states per eV and atom at the Fermi level.", "The resistivity times λ is 15.5 × 10⁻¹⁶ Ω m² in the ab plane and 14.2 along c, with a harmonic mean of 15.0."]}, "run_times": {"this_property": ["r²SCAN+rVV10 single point with band energies, 2 runs (4 atoms, 400 k-points): 12 s (bands at 88 k-points) and 16 s (bands at 208 k-points) on 4 vCPUs (Intel Xeon).", "r²SCAN+rVV10 single point with band energies, 5 runs (4 atoms, 400 k-points): from 4 s (bands at 320 k-points) to 22 s (bands at 1,248 k-points) on 16 vCPUs, summing to 45 s.", "BoltzTraP2, band interpolation and Boltzmann transport, 4 runs (4 atoms, 5 bands): from 6 s (88 irreducible k-points) to 12 s (1,248 irreducible k-points) on 4 vCPUs (AMD EPYC), summing to 33 s.", "Together these used 16 vCPU-minutes."]}}